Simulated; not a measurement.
{"title": "A matched pair for the selective deposition of Ru: Ru(EtCp)₂, with SiMe₂(NMe₂)₂ as the inhibitor, on Ru(0001) and on Al₂O₃", "precursor": "Ru(EtCp)₂ [bis(ethylcyclopentadienyl)ruthenium]", "inhibitor": "SiMe₂(NMe₂)₂ [bis(dimethylamino)dimethylsilane]", "co-reactant": "H₂ [hydrogen]", "series": ["Selective deposition: each precursor, after SiMe₂(NMe₂)₂ [bis(dimethylamino)dimethylsilane], on two surfaces. The first is bare Ru(0001), and the second is amorphous Al₂O₃ with 7.2 OH per nm²", "Selective deposition: Ru(EtCp)₂ [bis(ethylcyclopentadienyl)ruthenium], after each inhibitor, on two surfaces. The first is bare Ru(0001), and the second is amorphous Al₂O₃ with 7.2 OH per nm²", "Selective deposition: Ru(EtCp)₂ [bis(ethylcyclopentadienyl)ruthenium], after SiMe₂(NMe₂)₂ [bis(dimethylamino)dimethylsilane], on two surfaces. The first is bare Ru(0001), and the second is each member in turn"], "method": "Plane-wave PAW DFT, on periodic slabs. Learned potentials quenched any glass and proposed the poses and paths, and r²SCAN+rVV10 refined the lowest, so it gives the structures, bond lengths and charges. The other functionals' energies are single points on those structures, with hybrids only where the slab has a gap. A lower pose or path may exist, and only a few sorts of first reaction were searched. On a layer those were up to three sorts at what is left of the surface, and one attack on the inhibitor.", "known_errors": "Such calculations failed our test of whether they predict a measured selectivity. A kinetic rule, which we fixed beforehand, turned their energies into a call of growth on one surface, on the other, or with no selectivity. It was right for 22 of 50 published cases (44%), where always saying “no selectivity” is right for 25. Of the 25 selective cases it got 6 and had 3 backwards, and it called 9 of the other 25 selective. Where all the functionals agreed it was right for 19 of 38. On 24 further cases it got 11, as does that same guess. This tests the slabs, the energies and that rule together, and says nothing of any one energy's accuracy. The simpler comparisons of rates that are given here weren't tested themselves, and neither they nor the methods' agreement should be read as a forecast of whether or where a film grows. Each surface is one small, ideal patch, which is taken to stay as it is. A rate is that of the most reactive site that was found, however scarce, so a face with few such sites can seem as reactive as one with many. Steps, grain boundaries, dirt, later reactions, the precursor's decomposition in the gas and the growth of nuclei are left out, so a ratio of first steps' rates isn't a film's selectivity. This method's transition states missed our check against measurements: r²SCAN+rVV10 put 18 of 19, mostly of small molecules on silicon and metals, lower against the gas than experiments do, and was off by 0.38 eV on average (76% of their mean size, or 3.7 decades in a rate at 250 °C), and rev-vdW-DF2 by 0.30 eV (59%). A second check judged r²SCAN+rVV10's mean errors by pass marks that we fixed beforehand. Its measurements are mostly of small molecules, and its desorptions mostly of weakly bound ones, near 200 K. The 55 free-energy barriers to desorption from metals were 22% off, mostly too high, which passes, but is no better than guessing one value for all (rev-vdW-DF2 was 30% off, mostly too low, and misses). Without Au and Ag r²SCAN+rVV10's error is 32%, which would miss. The 31 on bare oxides and graphite were 18% off, which passes (rev-vdW-DF2 was 29% off, and misses). The 20 prefactors of desorption were 1.5 decades off, mostly too high, which only just passes, but is no better than guessing one value for all. The 16 free-energy barriers to a first reaction on metals were 26% off, mostly too low, which misses (rev-vdW-DF2 was 26% off, mostly too low, and misses). The 14 free-energy barriers to a layer's decomposition on metals were 51% off, mostly too high, which misses, and is no better than guessing one value for all (rev-vdW-DF2 was 50% off, and misses). The worst was four times too high, in a perfect layer that left its fragments no free site, and 3 more layers gave no value. The 10 chances that a precursor reacts at a collision were 4.2 decades off, too high in 8, which misses, and is no better than guessing one value for all (rev-vdW-DF2 was 4.0 decades off, too high in 8, and misses). About half of those references are our estimates from the dose that saturates a face, whereas the calculation is for its best site. The 12 chances that H₂ or CH₄ reacts at a collision with a metal were 1.6 decades off, too high in 12, which passes (rev-vdW-DF2 was 1.0 decades off, too high in 10, and passes). The 43 full layers' densities were 27% off, which misses. On metals the outcome was right for 42 of 43 molecules that react on heating, and 18 of 27 that leave whole, which misses. Another 5 of its slowest cases hadn't ended. No rate was checked for a precursor of Mo, Ru or Hf, on a native oxide, or for any precursor on a layer. The Al₂O₃ slab isn't in its lowest form. The values here count from the slab as it was prepared, unless they say otherwise.", "definitions": "Energies are electronic ones, in eV, with no zero-point term. A binding energy, a top and a reaction energy count from the surface and the molecule apart, and are negative where they lie lower. A reaction's top is its highest saddle, or what stands in for one, and its products may lie higher still. Its barrier is that top above the whole molecule's bound state, as it's given. No barrier was searched between that state and the gas or a path's start, so the desorption barrier is taken as the binding's size. A reaction's values are those of the site where its path was followed, and its product may lie lower at another. A table of the fastest reaction's rates takes each method's own fastest at each temperature. But on a layer each reaction's way in from the gas was followed too, and gives the top where it's the harder step. A layer's loss counts from the intact layer, with any co-reactant apart. It's that of one of the better-held molecules, so a weaker one may go sooner, and the last ones later. A method that has no value for it is given r²SCAN+rVV10's in the fates. Those and the uptakes are a freshly dosed layer's, before any co-reactant. A star marks what is bound to the surface, and ·H a molecule or ligand that has taken up a hydrogen.", "rates": {"about": "Rates are by transition-state theory, from each named method's energies on r²SCAN+rVV10's structures, with a value for each temperature. The spread is the range of the methods' logarithms. rev-vdW-DF2 and optB88-vdW are close kin, so their agreement shows little. Gases are ideal, with their translation, rigid rotation, symmetry number and spin. Calculated vibrations are r²SCAN+rVV10's harmonic ones, of the whole molecule and of the surface's light atoms that it engages. A small imaginary one counts as real, and any under 50 cm⁻¹ is raised to that. Estimated vibrations come from a rule of ours, which turns a gas's rigid motions into soft vibrations and is fitted to calculated ones, so their prefactors are only typical ones. On 919 calculated states, most of them outside that fit, it misses the free energy's thermal part by 12% on average (about 13-fold in a rate at 280 °C), and by far more with bulky ligands, so it's shifted to match a like calculated state where there is one. For a bulky precursor that is bonded or reacting on an insulator's layer, that shift instead comes from fits of ours to how tightly its structure is held, made on about 4,000 calculated states. With each face left out in turn, they miss those states' thermal part by 5% on average (about threefold in a rate at 250 °C). They're less sure in the most crowded states, and at a top that is no saddle. On a conductor's layer the same fits are used, and are less sure, since they were made on insulators. They're corrected there by half of their mean miss on the clean face, for that precursor or else for others. Every site is taken to cover 0.2 nm², to match the calculated one, to ignore its neighbours and to trap each molecule that strikes it while it's empty. Desorption follows from that by detailed balance. “At once” marks a constant over kT/h, about 10¹³ s⁻¹, where this theory fails and no spread is given. A reaction's rate is how fast an unreacted site is converted for good, if that were its only reaction. A product can fall back until its by-product leaves, or until a further step uses it up, which is assumed to take a second. Only the time that a site spends unreacted is counted, so a rate can exceed that step's. A layer's group that leaves as a molecule counts as lost only once it's in the gas. An H atom that splits off an arriving molecule on a metal is assumed not to return. The rate includes the wait for a molecule, so it can't exceed the collisions, and methods that all reach that limit may still differ on the barrier. Tunnelling, other conformers and a weakly bound molecule's free gliding are left out, so the spread isn't the whole error. These are single steps on an ideal face, and not rates of growth.", "celsius": [150, 250, 350], "pressures_Pa": {"precursor": 10, "inhibitor": 100, "co-reactant": 100}}, "surfaces": {"Ru(0001)": {"is": "bare Ru(0001)", "work_function_eV": {"r²SCAN+rVV10": 5.15}}, "Al₂O₃": {"is": "amorphous Al₂O₃ with 7.2 OH per nm²", "note": "This is one patch of 1.1 nm² of one glass, whose sites differ from each other and from other patches'.", "slab's_band_edges_from_the_vacuum_eV": {"r²SCAN+rVV10": {"highest_filled": -6.72, "lowest_empty": -2.14}, "HSE06-D3(BJ)": {"highest_filled": -7.6, "lowest_empty": -1.92}}}}, "precursor_on_the_clean_surfaces": {"Ru(0001)": {"cell": "1.01 nm², 64 atoms before the gas, 3×3 k-points and 510 eV", "doubts": ["Some of these results are doubtful; see the notes after them."], "whole_molecule": {"shortest_distances_Å": {"its Ru to the face's Ru": 2.56, "its C to the face's Ru": 2.14}, "its_most_stretched_bond": "Ru–C, by 114%", "bader_charge_of_the_bound_molecule_e": -0.38, "binding_energy_eV": {"r²SCAN+rVV10": -3.15, "rev-vdW-DF2": -2.7, "optB88-vdW": -2.62, "spread": "0.53 eV (17%)"}, "vibrations": "calculated", "desorption": {"log10_prefactor_per_second_at_250_C": 18.1, "log10_rate_constant_per_second": {"r²SCAN+rVV10": [-20.3, -13.0, -8.0], "rev-vdW-DF2": [-15.0, -8.6, -4.3], "optB88-vdW": [-14.0, -7.9, -3.7], "spread": [6.3, 5.1, 4.3]}}}, "fastest_reaction_by_r²SCAN+rVV10_at_250_C": {"equation": "Ru(EtCp)₂ → C₁₄H₁₇Ru* + H*, by C–H scission", "doubts": ["Its top is the highest structure on the lowest way through all that DFT's search calculated, and may be no true saddle.", "Some of these results are doubtful; see the notes after them."], "sort": "scission of one of its C–H bonds", "lengths_at_its_top_Å": {"C–H, parting": 1.44}, "bader_charge_of_the_gas's_atoms_at_its_end_e": -0.59, "barrier_eV": {"r²SCAN+rVV10": 0.21, "rev-vdW-DF2": 0.18, "optB88-vdW": 0.22, "spread": "0.04 eV (19%)"}, "reaction_energy_eV": {"r²SCAN+rVV10": -3.94, "rev-vdW-DF2": -3.44, "optB88-vdW": -3.31, "spread": "0.63 eV (16%)"}, "vibrations": "calculated", "log10_prefactor_per_second_at_250_C": 13.0, "notes_on_the_results": {"doubts": ["An approximate top stands in for its transition state, so its rate is rough.", "On its path the molecule comes near its periodic image, so the values include that contact."]}}, "log10_rate_of_the_fastest_reaction_per_site_per_second": {"r²SCAN+rVV10": [4.2, 4.1, 4.1], "rev-vdW-DF2": [4.2, 4.1, 4.1], "optB88-vdW": [4.2, 4.1, 4.1], "spread": [0.0, 0.0, 0.0]}, "other_reactions": [{"equation": "Ru(EtCp)₂ → Ru(EtCp)* + EtCp*", "no_result": "DFT followed it, but its top, its product or its rate was unsound, so its values are left out. As calculated it wasn't clearly faster than those that are given, though it might be."}], "notes_on_the_results": {"doubts": ["The bound molecule comes within 2.3 Å of its periodic image, so its energy includes that contact.", "The bound molecule has a bond far longer than in the gas (Ru–C, by 114%), so it's only loosely called whole. Its binding, and the barriers that count from it, are those of a molecule that has already opened or partly come apart."]}}, "Al₂O₃": {"cell": "1.11 nm², 111 atoms before the gas, 1×1 k-points and 540 eV", "doubts": ["Some of these results are doubtful; see the notes after them."], "whole_molecule": {"shortest_distances_Å": {"its Ru to the face's H": 2.82}, "bader_charge_of_the_bound_molecule_e": 0.03, "binding_energy_eV": {"r²SCAN+rVV10": -1.15, "rev-vdW-DF2": -0.99, "optB88-vdW": -1.34, "HSE06-D3(BJ)": -1.28, "ωB97M-V": -1.24, "spread": "0.35 eV (30%)"}, "vibrations": "calculated", "desorption": {"log10_prefactor_per_second_at_250_C": 17.8, "log10_rate_constant_per_second": {"r²SCAN+rVV10": [5.5, 7.8, 9.4], "rev-vdW-DF2": [7.3, 9.4, 10.7], "optB88-vdW": [3.2, 6.0, 7.9], "HSE06-D3(BJ)": [3.9, 6.6, 8.4], "ωB97M-V": [4.3, 6.9, 8.7], "spread": [4.1, 3.4, 2.8]}}}, "fastest_reaction_by_r²SCAN+rVV10_at_250_C": {"equation": "O–H* + Ru(EtCp)₂ → O–Ru(EtCp)* + EtCpH", "sort": "exchange of its EtCp with the face's O–H", "lengths_at_its_top_Å": {"O–H, parting": 1.93, "H–C, forming": 1.12, "Ru–O, forming": 3.01}, "barrier_eV": {"r²SCAN+rVV10": 2.02, "rev-vdW-DF2": 1.93, "optB88-vdW": 1.88, "HSE06-D3(BJ)": 2.23, "ωB97M-V": 2.27, "spread": "0.39 eV (19%)"}, "reaction_energy_with_the_by_product_in_the_gas_eV": {"r²SCAN+rVV10": 1.49, "rev-vdW-DF2": 1.57, "optB88-vdW": 1.25, "HSE06-D3(BJ)": 1.44, "ωB97M-V": 1.45, "spread": "0.32 eV (21%)"}, "desorption_barrier_of_the_by_product_eV": {"r²SCAN+rVV10": 1.17, "rev-vdW-DF2": 1.15, "optB88-vdW": 1.24, "HSE06-D3(BJ)": 0.94, "ωB97M-V": 0.93, "spread": "0.31 eV (26%)"}, "vibrations": "calculated", "log10_prefactor_per_second_at_250_C": 11.4}, "log10_rate_of_the_fastest_reaction_per_site_per_second": {"r²SCAN+rVV10": [-13.5, -11.3, -9.8], "rev-vdW-DF2": [-14.3, -11.9, -10.4], "optB88-vdW": [-11.0, -8.1, -7.1], "HSE06-D3(BJ)": [-14.8, -12.1, -10.5], "ωB97M-V": [-15.5, -12.8, -11.1], "spread": [4.5, 4.7, 4.0]}, "notes_on_the_results": {"doubts": ["One of the face's protons moved to, or well towards, another atom under the bound molecule. The binding includes that, and no barrier to it was searched for."]}}}, "inhibitor_on_the_clean_surfaces": {"Ru(0001)": {"cell": "1.01 nm², 64 atoms before the gas, 3×3 k-points and 510 eV", "whole_molecule": {"shortest_distances_Å": {"its N to the face's Ru": 2.3}, "its_most_stretched_bond": "Si–N, by 4%", "bader_charge_of_the_bound_molecule_e": 0.05, "binding_energy_eV": {"r²SCAN+rVV10": -2.08, "rev-vdW-DF2": -1.63, "optB88-vdW": -1.66, "spread": "0.45 eV (22%)"}, "vibrations": "calculated", "desorption": {"log10_prefactor_per_second_at_250_C": 20.5, "log10_rate_constant_per_second": {"r²SCAN+rVV10": [-3.6, 1.0, 4.1], "rev-vdW-DF2": [1.7, 5.3, 7.8], "optB88-vdW": [1.4, 5.0, 7.5], "spread": [5.3, 4.3, 3.7]}}}, "fastest_reaction_by_r²SCAN+rVV10_at_250_C": {"equation": "SiMe₂(NMe₂)₂ → C₆H₁₇N₂Si* + H*, by C–H scission", "doubts": ["Some of these results are doubtful; see the notes after them."], "sort": "scission of one of its C–H bonds", "lengths_at_its_top_Å": {"C–H, parting": 1.42}, "bader_charge_of_the_gas's_atoms_at_its_end_e": -0.55, "barrier_eV": {"r²SCAN+rVV10": 0.23, "rev-vdW-DF2": 0.26, "optB88-vdW": 0.39, "spread": "0.16 eV (70%)"}, "top_eV": {"r²SCAN+rVV10": -1.84, "rev-vdW-DF2": -1.37, "optB88-vdW": -1.27, "spread": "0.57 eV (31%)"}, "reaction_energy_eV": {"r²SCAN+rVV10": -2.75, "rev-vdW-DF2": -2.23, "optB88-vdW": -2.15, "spread": "0.60 eV (22%)"}, "vibrations": "calculated", "log10_prefactor_per_second_at_250_C": 12.3, "notes_on_the_results": {"doubts": ["Its reaction energy is that of a lower form of the product, to which no way was calculated."]}}, "log10_rate_of_the_fastest_reaction_per_site_per_second": {"r²SCAN+rVV10": [5.3, 5.3, 5.2], "rev-vdW-DF2": [5.3, 5.3, 5.2], "optB88-vdW": [5.3, 5.3, 5.2], "spread": [0.0, 0.0, 0.0]}, "other_reactions": [{"equation": "SiMe₂(NMe₂)₂ → SiMe₂(NMe₂)* + NMe₂*", "r²SCAN+rVV10": {"reaction_energy_eV": -2.41}, "notes_on_the_results": {"doubts": ["At 250 °C its product mostly falls back."]}}]}, "Al₂O₃": {"cell": "1.11 nm², 111 atoms before the gas, 1×1 k-points and 540 eV", "whole_molecule": {"shortest_distances_Å": {"its N to the face's Al": 2.14, "its N to the face's H": 1.72}, "its_most_stretched_bond": "Si–N, by 6%", "bader_charge_of_the_bound_molecule_e": 0.06, "binding_energy_eV": {"r²SCAN+rVV10": -1.41, "rev-vdW-DF2": -1.26, "optB88-vdW": -1.57, "HSE06-D3(BJ)": -1.4, "ωB97M-V": -1.52, "spread": "0.31 eV (22%)"}, "vibrations": "calculated", "desorption": {"log10_prefactor_per_second_at_250_C": 21.1, "log10_rate_constant_per_second": {"r²SCAN+rVV10": [6.0, 8.9, 10.8], "rev-vdW-DF2": [7.7, 10.3, 12.0], "optB88-vdW": [4.1, 7.4, 9.6], "HSE06-D3(BJ)": [6.1, 9.0, 10.9], "ωB97M-V": [4.6, 7.8, 9.9], "spread": [3.6, 2.9, 2.4]}}}, "fastest_reaction_by_r²SCAN+rVV10_at_250_C": {"equation": "O–H* + SiMe₂(NMe₂)₂ → O–SiMe₂(NMe₂)* + HNMe₂", "sort": "exchange of its NMe₂ with the face's O–H", "lengths_at_its_top_Å": {"O–H, parting": 1.28, "H–N, forming": 1.19, "Si–O, forming": 2.71}, "barrier_eV": {"r²SCAN+rVV10": 0.86, "rev-vdW-DF2": 0.81, "optB88-vdW": 0.89, "HSE06-D3(BJ)": 0.98, "ωB97M-V": 1.01, "spread": "0.20 eV (23%)"}, "top_eV": {"r²SCAN+rVV10": -0.55, "rev-vdW-DF2": -0.45, "optB88-vdW": -0.68, "HSE06-D3(BJ)": -0.42, "ωB97M-V": -0.51, "spread": "0.26 eV (47%)"}, "desorption_barrier_of_the_by_product_eV": {"r²SCAN+rVV10": 0.49, "rev-vdW-DF2": 0.39, "optB88-vdW": 0.53, "HSE06-D3(BJ)": 0.47, "ωB97M-V": 0.49, "spread": "0.14 eV (29%)"}, "vibrations": "calculated", "log10_prefactor_per_second_at_250_C": 11.7}, "log10_rate_of_the_fastest_reaction_per_site_per_second": {"r²SCAN+rVV10": [1.9, 0.7, -0.1], "rev-vdW-DF2": [0.8, -0.2, -0.8], "optB88-vdW": [2.3, 2.0, 1.0], "HSE06-D3(BJ)": [0.4, -0.4, -1.1], "ωB97M-V": [0.8, 0.4, -0.3], "spread": [1.9, 2.4, 2.1]}, "other_reactions": [{"equation": "SiMe₂(NMe₂)₂ → SiMe₂(NMe₂)* + NMe₂*, with one of the face's OH pulled off it and onto the Si in the product's settled form, so that the unit has no bond to the face", "doubts": ["Some of these results are doubtful; see the notes after them."], "r²SCAN+rVV10": {"reaction_energy_eV": -1.44}, "notes_on_the_results": {"doubts": ["One of its bonds parts where no saddle was located, so its saddle is that of another stage.", "Its product is a neutral SiC₄H₁₃NO with no bond to the face, which could desorb. That wasn't calculated, so its rate isn't that of anything's staying, and leaves out any escape before that product falls back.", "Its reaction energy is that of a lower form of the product, to which no way was calculated."]}}]}}, "inhibitor_layers": {"Ru(0001)": {"form": "a layer of SiC₆H₁₇N₂ from SiMe₂(NMe₂)₂, held by C–Ru and N–Ru bonds (SiMe₂(NMe₂)₂ → SiC₆H₁₇N₂* + ½ H₂)", "molecules_in_the_cell": 3, "molecules_per_nm2": 1.9, "height_Å": 5.5, "bonds_to_the_face": {"C–Ru": {"for_each_molecule": 1.7, "mean_Å": 2.22}, "N–Ru": {"for_each_molecule": 1.3, "mean_Å": 2.29}}, "share_of_the_face_hidden_from_above": 0.93, "widest_opening_from_above_Å": 1.3, "widest_opening_with_one_missing_Å": 5.4, "energy_of_adding_the_first_eV": {"r²SCAN+rVV10": -2.2, "rev-vdW-DF2": -1.79, "optB88-vdW": -1.77, "spread": "0.43 eV (20%)"}, "loss_by_heat": {"equation": "C₆H₁₇N₂Si* → CH₂* + C₅H₁₅N₂Si*", "doubts": ["Only the scission of one of each molecule's Si–C bonds was searched. Its other bonds may part far sooner.", "Some of these results are doubtful; see the notes after them."], "top_eV": {"r²SCAN+rVV10": 0.22, "rev-vdW-DF2": 0.22, "optB88-vdW": 0.38, "spread": "0.16 eV (73%)"}, "reaction_energy_eV": {"r²SCAN+rVV10": -0.59, "rev-vdW-DF2": -0.53, "optB88-vdW": -0.32, "spread": "0.27 eV (46%)"}, "vibrations": "calculated and estimated", "log10_rate_of_crossing_its_top_per_molecule_per_second": {"r²SCAN+rVV10": [10.8, 11.1, 11.4], "rev-vdW-DF2": [10.8, 11.2, 11.4], "optB88-vdW": [8.9, 9.6, 10.1], "spread": [1.9, 1.6, 1.3]}, "notes_on_the_results": {"doubts": ["By r²SCAN+rVV10 at 250 °C its product mostly falls back, so its rate of crossing is an upper limit on its decomposing by this path.", "In C₆H₁₇N₂Si* → CH₂* + C₅H₁₅N₂Si* nothing was followed to the gas. Its products were reached by no joined path, and may still lie far above their lowest places. So the molecule may decompose nearly as fast as it crosses that top.", "Its reaction energy is that of a lower form of the product, to which no way was calculated."]}}, "loss_by_H₂": {"equation": "C₆H₁₇N₂Si* + H₂ → SiMe₂(NMe₂)₂ + H*", "doubts": ["Some of these results are doubtful; see the notes after them."], "top_eV": {"r²SCAN+rVV10": 0.23, "rev-vdW-DF2": 0.31, "optB88-vdW": 0.35, "spread": "0.12 eV (52%)"}, "reaction_energy_with_the_by_product_in_the_gas_eV": {"r²SCAN+rVV10": 0.63, "rev-vdW-DF2": 0.38, "optB88-vdW": 0.56, "spread": "0.25 eV (40%)"}, "vibrations": "calculated", "log10_rate_per_molecule_per_second": {"r²SCAN+rVV10": [0.7, 1.6, 2.1], "rev-vdW-DF2": [0.1, 0.9, 1.4], "optB88-vdW": [-0.5, 0.5, 1.1], "spread": [1.2, 1.1, 1.0]}, "notes_on_the_results": {"doubts": ["The layer is crowded, in that its weakest molecule gains 1.4 eV less than a lone one in r²SCAN+rVV10. Any one molecule's loss can relieve that, so a fast loss may only thin the layer."]}}}, "Al₂O₃": {"form": "a layer of SiC₄H₁₂N from SiMe₂(NMe₂)₂, held by Si–O bonds, in place of some of the face's H (SiMe₂(NMe₂)₂ + H* → SiC₄H₁₂N* + C₂H₇N)", "molecules_in_the_cell": 2, "molecules_per_nm2": 1.8, "height_Å": 3.6, "bonds_to_the_face": {"Si–O": {"for_each_molecule": 1.0, "mean_Å": 1.65}}, "hydrogen_bonds": {"the face's O–H to its N": {"for_each_molecule": 1.0, "mean_Å": 2.12}}, "share_of_the_face_hidden_from_above": 0.73, "widest_opening_from_above_Å": 3.0, "widest_opening_with_one_missing_Å": 7.0, "face's_protons_left_in_the_cell": {"O–H": 6}, "energy_of_adding_the_first_eV": {"r²SCAN+rVV10": -1.49, "rev-vdW-DF2": -1.36, "optB88-vdW": -1.55, "HSE06-D3(BJ)": -1.55, "ωB97M-V": -1.46, "spread": "0.19 eV (13%)"}, "loss_by_heat": {"equation": "C₄H₁₂NOSi* + H* → C₄H₁₃NOSi", "doubts": ["Some of these results are doubtful; see the notes after them."], "top_eV": {"r²SCAN+rVV10": 0.45, "rev-vdW-DF2": 0.39, "optB88-vdW": 0.4, "HSE06-D3(BJ)": 0.48, "ωB97M-V": 0.55, "spread": "0.16 eV (36%)"}, "note": "In r²SCAN+rVV10 its top is crossed far faster than this, and the rate is set by the escape of what leaves.", "reaction_energy_with_the_by_product_adsorbed_eV": {"r²SCAN+rVV10": 0.38, "rev-vdW-DF2": 0.32, "optB88-vdW": 0.3, "HSE06-D3(BJ)": 0.41, "ωB97M-V": 0.39, "spread": "0.11 eV (29%)"}, "reaction_energy_with_the_by_product_in_the_gas_eV": {"r²SCAN+rVV10": 1.76, "rev-vdW-DF2": 1.56, "optB88-vdW": 1.81, "HSE06-D3(BJ)": 1.86, "ωB97M-V": 1.78, "spread": "0.30 eV (17%)"}, "vibrations": "calculated", "log10_rate_per_molecule_per_second": {"r²SCAN+rVV10": [-0.3, 3.5, 6.0], "rev-vdW-DF2": [2.1, 5.4, 7.7], "optB88-vdW": [-0.9, 3.0, 5.6], "HSE06-D3(BJ)": [-1.5, 2.5, 5.2], "ωB97M-V": [-0.5, 3.3, 5.9], "spread": [3.6, 2.9, 2.5]}, "notes_on_the_results": {"doubts": ["The layer is crowded, in that its weakest molecule gains 0.3 eV less than a lone one in r²SCAN+rVV10. Any one molecule's loss can relieve that, so a fast loss may only thin the layer."]}}, "loss_by_H₂": {"equation": "C₄H₁₂NOSi* + H₂ → C₄H₁₃NOSi + H*", "doubts": ["Where a top has no imaginary vibration, its softest one is taken as the reaction's.", "Some of these results are doubtful; see the notes after them."], "top_eV": {"r²SCAN+rVV10": 1.8, "rev-vdW-DF2": 1.8, "optB88-vdW": 1.85, "HSE06-D3(BJ)": 1.74, "ωB97M-V": 1.75, "spread": "0.11 eV (6%)"}, "reaction_energy_with_the_by_product_in_the_gas_eV": {"r²SCAN+rVV10": 2.37, "rev-vdW-DF2": 2.23, "optB88-vdW": 2.53, "HSE06-D3(BJ)": 2.31, "ωB97M-V": 2.36, "spread": "0.30 eV (13%)"}, "vibrations": "calculated", "log10_rate_per_molecule_per_second": {"r²SCAN+rVV10": [-19.6, -15.1, -12.2], "rev-vdW-DF2": [-19.4, -15.1, -12.1], "optB88-vdW": [-20.8, -15.6, -12.5], "HSE06-D3(BJ)": [-18.8, -14.5, -11.6], "ωB97M-V": [-19.1, -14.6, -11.7], "spread": [2.0, 1.1, 0.9]}, "notes_on_the_results": {"doubts": ["Its top has no imaginary vibration among the atoms that were moved, so it's very flat, or needs more of the face to move.", "The layer is crowded, in that its weakest molecule gains 0.3 eV less than a lone one in r²SCAN+rVV10. Any one molecule's loss can relieve that, so a fast loss may only thin the layer."]}}}}, "precursor_on_a_full_layer": {"Ru(0001)": {"note": "These take the layer as given, though r²SCAN+rVV10 doesn't show it to stay at 150 or 250 or 350 °C.", "cell": "1.57 nm², with 178 atoms in the slab and its layer, 2×2 k-points and a cutoff of 510 eV", "not_searched": ["The clean face's reaction Ru(EtCp)₂ → Ru(EtCp)* + EtCp* wasn't searched here."], "whole_molecule": {"shortest_distances_Å": {"its H to an inhibitor's N": 2.49}, "height_of_its_Ru_above_the_undisturbed_layer's_highest_heavy_atom_Å": 1.5, "bader_charge_of_the_bound_molecule_e": 0.01, "binding_energy_eV": {"r²SCAN+rVV10": -0.79, "rev-vdW-DF2": -0.65, "optB88-vdW": -0.9, "spread": "0.25 eV (32%)"}, "vibrations": "estimated", "desorption": {"log10_prefactor_per_second_at_250_C": 18.2, "log10_rate_constant_per_second": {"r²SCAN+rVV10": [10.2, 11.7, 12.8], "rev-vdW-DF2": [11.9, "at once", "at once"], "optB88-vdW": [8.8, 10.6, 11.8], "spread": [3.1, null, null]}}}, "fastest_reaction_by_r²SCAN+rVV10_at_250_C": {"equation": "Ru(EtCp)₂ → C₁₄H₁₇Ru* + H*, by C–H scission", "doubts": ["Some of these results are doubtful; see the notes after them."], "sort": "scission of one of its C–H bonds", "lengths_at_its_top_Å": {"C–H, parting": 1.52}, "barrier_eV": {"r²SCAN+rVV10": 1.01, "rev-vdW-DF2": 1.02, "optB88-vdW": 1.06, "spread": "0.05 eV (5%)"}, "reaction_energy_eV": {"r²SCAN+rVV10": -0.4, "rev-vdW-DF2": -0.16, "optB88-vdW": -0.4, "spread": "0.24 eV (60%)"}, "vibrations": "estimated", "log10_prefactor_per_second_at_250_C": 12.9, "notes_on_the_results": {"doubts": ["By r²SCAN+rVV10 at 250 °C its H could return within a second, so its rate holds only if that H is carried off.", "Its saddle wasn't followed down to the reactants and the products.", "The search moved inhibitors by up to 1.6 Å across the face, and the energies include that. No barrier to those moves was calculated, so the layer may block more than this shows."]}}, "log10_rate_of_the_fastest_reaction_per_site_per_second": {"r²SCAN+rVV10": [-2.8, -2.5, -2.3], "rev-vdW-DF2": [-4.7, -4.1, -3.6], "optB88-vdW": [-2.1, -2.0, -1.9], "spread": [2.6, 2.1, 1.7]}}, "Al₂O₃": {"note": "These take the layer as given, though r²SCAN+rVV10 doesn't show it to stay at 250 or 350 °C.", "cell": "1.11 nm², with 145 atoms in the slab and its layer, 1×1 k-points and a cutoff of 540 eV", "whole_molecule": {"shortest_distances_Å": {"its C to an inhibitor's H": 2.64}, "height_of_its_Ru_above_the_undisturbed_layer's_highest_heavy_atom_Å": 2.3, "bader_charge_of_the_bound_molecule_e": 0.0, "binding_energy_eV": {"r²SCAN+rVV10": -0.71, "rev-vdW-DF2": -0.66, "optB88-vdW": -0.95, "HSE06-D3(BJ)": -0.77, "ωB97M-V": -0.81, "spread": "0.29 eV (41%)"}, "vibrations": "estimated", "desorption": {"log10_prefactor_per_second_at_250_C": 18.2, "log10_rate_constant_per_second": {"r²SCAN+rVV10": [11.1, 12.5, "at once"], "rev-vdW-DF2": [11.8, 13.0, "at once"], "optB88-vdW": [8.2, 10.2, 11.4], "HSE06-D3(BJ)": [10.4, 11.9, 12.9], "ωB97M-V": [9.9, 11.5, 12.6], "spread": [3.6, 2.8, null]}}}, "fastest_reaction_by_r²SCAN+rVV10_at_250_C": {"equation": "O–H* + Ru(EtCp)₂ → O–Ru(EtCp)* + EtCpH", "doubts": ["Some of these results are doubtful; see the notes after them."], "sort": "exchange of its EtCp with the face's O–H", "lengths_at_its_top_Å": {"O–H, parting": 1.32, "H–C, forming": 1.31, "Ru–O, forming": 2.11}, "barrier_eV": {"r²SCAN+rVV10": 3.44, "rev-vdW-DF2": 3.44, "optB88-vdW": 3.25, "HSE06-D3(BJ)": 3.75, "ωB97M-V": 3.72, "spread": "0.50 eV (15%)"}, "reaction_energy_with_the_by_product_in_the_gas_eV": {"r²SCAN+rVV10": 3.09, "rev-vdW-DF2": 2.99, "optB88-vdW": 2.65, "HSE06-D3(BJ)": 3.15, "ωB97M-V": 3.13, "spread": "0.50 eV (16%)"}, "desorption_barrier_of_the_by_product_eV": {"r²SCAN+rVV10": 0.73, "rev-vdW-DF2": 0.59, "optB88-vdW": 0.79, "HSE06-D3(BJ)": 0.52, "ωB97M-V": 0.66, "spread": "0.27 eV (37%)"}, "vibrations": "estimated", "log10_prefactor_per_second_at_250_C": 12.2, "notes_on_the_results": {"doubts": ["Other bonds changed too, or an inhibitor was pushed up, and the energies include that."]}}, "log10_rate_of_the_fastest_reaction_per_site_per_second": {"r²SCAN+rVV10": [-34.2, -28.1, -23.9], "rev-vdW-DF2": [-34.9, -28.7, -24.4], "optB88-vdW": [-29.1, -24.0, -20.5], "HSE06-D3(BJ)": [-37.3, -30.6, -26.0], "ωB97M-V": [-36.4, -29.9, -25.4], "spread": [8.2, 6.6, 5.5]}}}, "precursor_on_a_layer_with_one_molecule_missing": {"Ru(0001)": {"note": "These take the layer as given, though r²SCAN+rVV10 doesn't show it to stay at 150 or 250 or 350 °C.", "cell": "1.57 nm², with 152 atoms in the slab and its layer, 2×2 k-points and a cutoff of 510 eV", "not_searched": ["No further reaction was searched, since in the learned potential the precursor reacts freely with the face itself."], "whole_molecule": {"shortest_distances_Å": {"its H to the face's Ru": 2.92}, "height_of_its_Ru_above_the_undisturbed_layer's_highest_heavy_atom_Å": 0.3, "bader_charge_of_the_bound_molecule_e": -0.09, "binding_energy_eV": {"r²SCAN+rVV10": -1.18, "rev-vdW-DF2": -1.0, "optB88-vdW": -1.32, "spread": "0.32 eV (27%)"}, "vibrations": "estimated", "desorption": {"log10_prefactor_per_second_at_250_C": 18.2, "log10_rate_constant_per_second": {"r²SCAN+rVV10": [5.5, 8.0, 9.6], "rev-vdW-DF2": [7.6, 9.7, 11.0], "optB88-vdW": [3.8, 6.6, 8.5], "spread": [3.8, 3.1, 2.5]}}}, "fastest_reaction_by_r²SCAN+rVV10_at_250_C": {"equation": "Ru(EtCp)₂ → C₁₄H₁₇Ru* + H*, by C–H scission", "doubts": ["Some of these results are doubtful; see the notes after them."], "sort": "scission of one of its C–H bonds", "lengths_at_its_top_Å": {"C–H, parting": 1.43}, "reaction_energy_eV": {"rev-vdW-DF2": -0.75, "optB88-vdW": -1.08}, "vibrations": "estimated", "log10_prefactor_per_second_at_250_C": 13.2, "notes_on_the_results": {"doubts": ["By r²SCAN+rVV10 at 250 °C its H could return within a second, so its rate holds only if that H is carried off.", "Its saddle wasn't followed down to the reactants and the products."]}}, "log10_rate_of_the_fastest_reaction_per_site_per_second": {"r²SCAN+rVV10": [4.2, 4.1, 4.0], "rev-vdW-DF2": [4.0, 3.2, 2.6], "optB88-vdW": [4.2, 4.1, 4.0], "spread": [0.2, 0.9, 1.4]}}}, "comparison": {"about": "These are calculated steps on ideal slabs, and no forecast of whether or where a film grows, even where the methods agree. A rule that we built on such steps called 22 of 50 published cases of selective deposition rightly (44%), where always saying “no selectivity” gets 25. What follows comes from the same states as the rates above. The precursor's uptake is how often an empty site gains it for at least a second. Where the bound molecule stays that long, every collision is assumed to count, less any that a calculated saddle before that state turns back. Otherwise it's the collisions times the chance of its likeliest reaction that leaves its central atom there. It has a range where a product can fall back or carry that atom off, or where the whole molecule, if it ignored its neighbours, would fill most sites but leaves within a second, as the further step that uses that state up takes a second or no time. Where r²SCAN+rVV10 has a by-product leave within that second, its calculated exit is the further step, and gives no range. By our own criterion the inhibitor stays where a lone molecule takes the layer's form within 100 s at 100 Pa, and then can't return to the gas within a second. A form that loses an H to a metal, or an acidic one to a bare metallic nitride's N or a metal's adsorbed O (whose hop to the metal is assumed), stays instead unless it's over 0.2 eV uphill in free energy, with that H adsorbed or gone as H₂ at 0.1 Pa, and always where we lack the H's energy. The layer is then taken to be complete, unless heat removes one of its molecules, or takes one over the top of a scission on a metal (other than a β hydrogen's), within a second, which may only thin it, and the precursor then has no rate. Nor has it where a form that wouldn't last crosses such a top, or loses one of two fragments other than H, sooner than it returns to the gas. Otherwise, where no form stays the surface is taken to be clean, though a few molecules may still break there, and where only another form does, whose layer wasn't calculated, the precursor has no rate. A layer is full by our own cut-off on what a further molecule gains, and a missing molecule's site is as it was before the inhibitor came. Further bonds, cross-links and reactions of a molecule's leftover ligands are left out, and only a few sorts of loss were searched. A form that has given off a by-product is assumed not to return, though on a hydroxylated oxide it might, by taking a neighbouring OH's proton.", "the_inhibitor's_fate": {"Ru(0001)": {"note": "These leave out a possible way of decomposing, which wasn't searched.", "r²SCAN+rVV10": ["thins or decomposes", "thins or decomposes", "thins or decomposes"], "rev-vdW-DF2": ["thins or decomposes", "thins or decomposes", "thins or decomposes"], "optB88-vdW": ["thins or decomposes", "thins or decomposes", "thins or decomposes"]}, "Al₂O₃": {"r²SCAN+rVV10": ["stays", "thins or decomposes", "thins or decomposes"], "rev-vdW-DF2": ["thins or decomposes", "thins or decomposes", "thins or decomposes"], "optB88-vdW": ["stays", "thins or decomposes", "thins or decomposes"], "HSE06-D3(BJ)": ["stays", "thins or decomposes", "thins or decomposes"], "ωB97M-V": ["stays", "thins or decomposes", "thins or decomposes"]}}, "log10_of_the_precursor's_uptake_on_Ru(0001)_over_that_on_Al₂O₃": {"without the inhibitor": {"r²SCAN+rVV10": [17.6, 15.4, 13.9], "rev-vdW-DF2": [18.5, 16.1, 14.5], "optB88-vdW": ["0.0 to 14.1", 12.2, 11.2], "spread": [18.5, 3.9, 3.3]}}, "at_250_C": {"the inhibitor": "By r²SCAN+rVV10, on Ru(0001) the inhibitor thins or decomposes, and on Al₂O₃ it thins or decomposes. On Ru(0001) heat breaks up a better-held molecule of the layer in very roughly 10^-11 s (C₆H₁₇N₂Si* → CH₂* + C₅H₁₅N₂Si*, -0.6 eV), though its fragments may rejoin. What that leaves can differ from the calculated gap. On Ru(0001) H₂ removes a better-held molecule of the layer in about 10^-2 s (C₆H₁₇N₂Si* + H₂ → SiMe₂(NMe₂)₂ + H*, +0.6 eV), which may only thin it, as it's crowded. What that leaves can differ from the calculated gap. On Al₂O₃ heat removes a better-held molecule of the layer in about 10^-3 s (C₄H₁₂NOSi* + H* → C₄H₁₃NOSi, +1.8 eV). What that leaves can differ from the calculated gap.", "without the inhibitor": "By r²SCAN+rVV10, on Ru(0001) the precursor binds by 3.2 eV and stays, and is assumed to be taken up at every collision, which is an upper limit, as any barrier on its way in is left out. On Ru(0001) its bound state already has a bond far longer than in the gas, and so is partly reacted. On Al₂O₃ the precursor is taken up by reacting (O–H* + Ru(EtCp)₂ → O–Ru(EtCp)* + EtCpH), at under 10^-10 s⁻¹. Its calculated uptake is at least tenfold faster on Ru(0001) by all 3 methods."}}, "run_times": {"about": "Measured hours of all the calculations that this pair draws on, most of which other records share. A card is a GPU.", "programs": ["dft", "dft", "PET-MAD-S 1.6.0", "simple-dftd3 1.7"], "r²SCAN+rVV10": {"core_hours": 2009.17, "card_hours": 0.26}, "rev-vdW-DF2": {"core_hours": 177.85}, "optB88-vdW": {"core_hours": 188.99}, "HSE06-D3(BJ)": {"core_hours": 1.24, "card_hours": 0.25}, "ωB97M-V": {"core_hours": 2.92, "card_hours": 0.46}, "searches, and other runs": {"core_hours": 804.49, "card_hours": 0.32}}}